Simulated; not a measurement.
{"material": "amorphous Er₀.₉Si₀.₁O₁.₁₃N₀.₂₈ on GaN", "family": "amorphous insulators on GaN and silicon carbide", "design": {"channel": "GaN", "host": "Er", "guest": "Si", "share": 0.1, "nitrogen": 0.2}, "what": "one cell of amorphous Er₀.₉Si₀.₁O₁.₁₃N₀.₂₈", "formula": "Er38N12O47Si4", "method": "Quenched from the melt with the learned potential PET-MAD, which also gave the vibrations, and relaxed with its cell in r²SCAN (our DFT code). The gap with vibrations is from one snapshot, so its difference from the gap at rest is noisy. A gap is at Γ. It passes over one filled level for every 20 anions, and up to as many empty ones that are spread over fewer than ten atoms. The optical permittivity is from r²SCAN in VASP.", "check_against_measurements": {"summary": "Barriers for holes were compared with 18 photoemission values from three groups, mostly of simple oxides on GaN. A change of insulator within one group's values was 0.63 eV off, against 1.03 eV for predicting no change, but among the metal oxides alone it was hardly better than predicting no change. Barriers for electrons failed the same check (1.6 eV off, no better than no change), and oxynitrides, the interface's own dipole and the other properties are unchecked.", "properties": {"barrier for holes": {"bar": "missed, with an error in a change of 0.63 eV, where 0.5 was allowed and predicting no change gives 1.03", "least_change_taken_as_resolved": "0.65 eV"}}, "failed": {"barrier for electrons": "an error in a change of 1.63 eV, against a bar of 0.50 and 1.60 for predicting no change"}}, "known_limit": "Against 12 measured cases on GaN and SiC, ten of this method's conduction edges were within about 0.8 eV, as often high as low. MgO's was about 3 eV too low, and that of an oxide of Al and Ti 1.5 eV too high. So a change in the barrier for electrons between insulators was no better than predicting none. Where our DFT code holds a lanthanide's 4f shell in the core, it uses pslibrary's PAW files with an added f projector. That projector was set by agreement with VASP, so a repeat in VASP isn't wholly independent.", "caveats": ["The learned potential treated Er as Y. DFT has Er with its 4f shell in the core, so the edges leave out any 4f levels.", "By our own rule, a cell is partly crystallised if its cations' strongest Bragg peak is over half a perfect crystal's. Glassy ones have 0.15 to 0.4 of it, and some lie between.", "The hybrid's gaps of these glasses can miss those of real films by about 2 eV either way. Silica's is 9.9 eV against a measured 8.9 (Afanas'ev and Stesmans, 2000), and MgO's barriers on GaN are 2.3 eV for holes and 0.1 for electrons, against a measured 1.2 and 2.8 (Supardan and colleagues, 2019)."], "quench_ps": 13.8, "partly_crystallised": false, "density_g_cm3": 8.5, "optical_permittivity_zz": 4.195, "gap_ev": {"r2scan": 3.173, "hse06": 3.932, "dielectric_dependent_pbe0": 4.564, "dielectric_dependent_pbe0_with_vibrations": 4.341}, "cations": {"Er": {"anions_around": 6.132, "median_bond_angstrom": 2.281}, "Si": {"anions_around": 4.0, "median_bond_angstrom": 1.684}}, "largest_force_left_ev_angstrom": 0.05, "structure_from_learned_potential": {"lattice_angstrom": [[11.439, 0.0, 0.0], [0.0, 11.439, 0.0], [0.0, 0.0, 11.439]], "sites_fractional": [["O", 0.9959, 0.7122, 0.0839], ["O", 0.5433, 0.9256, 0.9613], ["Si", 0.3077, 0.4906, 0.7917], ["N", 0.3301, 0.4392, 0.9276], ["Er", 0.1026, 0.0231, 0.7491], ["Er", 0.8723, 0.2317, 0.896], ["N", 0.0529, 0.1909, 0.8322], ["Er", 0.6858, 0.291, 0.1146], ["O", 0.6916, 0.5873, 0.1508], ["O", 0.7189, 0.1217, 0.2453], ["Er", 0.8645, 0.781, 0.7331], ["O", 0.7588, 0.8541, 0.1411], ["Er", 0.3791, 0.8457, 0.6758], ["O", 0.5243, 0.7516, 0.782], ["N", 0.5098, 0.6931, 0.0094], ["Er", 0.0894, 0.4818, 0.4071], ["Er", 0.0925, 0.1224, 0.1609], ["Er", 0.6222, 0.0071, 0.1295], ["N", 0.809, 0.4109, 0.0128], ["Er", 0.853, 0.667, 0.212], ["O", 0.6432, 0.4526, 0.7964], ["Er", 0.7442, 0.3478, 0.6534], ["Er", 0.1501, 0.1205, 0.4462], ["Er", 0.5821, 0.7436, 0.1911], ["O", 0.8008, 0.9326, 0.8288], ["O", 0.2479, 0.9509, 0.1218], ["O", 0.52, 0.991, 0.6594], ["O", 0.2921, 0.042, 0.6598], ["N", 0.7347, 0.7123, 0.6114], ["N", 0.5356, 0.9095, 0.2928], ["Er", 0.8192, 0.5941, 0.495], ["N", 0.9903, 0.1207, 0.3408], ["O", 0.9337, 0.2506, 0.1265], ["Er", 0.0661, 0.8158, 0.4724], ["N", 0.3412, 0.8634, 0.8758], ["O", 0.0309, 0.1307, 0.5989], ["O", 0.4735, 0.3144, 0.3482], ["O", 0.4553, 0.6183, 0.2589], ["O", 0.8984, 0.3841, 0.7593], ["N", 0.0438, 0.4332, 0.0107], ["Er", 0.1822, 0.7556, 0.9097], ["Er", 0.1222, 0.5519, 0.1444], ["Er", 0.8609, 0.9799, 0.2873], ["Er", 0.608, 0.1807, 0.3985], ["O", 0.2645, 0.4416, 0.1999], ["O", 0.4581, 0.1075, 0.1355], ["O", 0.7644, 0.1696, 0.7406], ["Er", 0.6345, 0.8298, 0.4731], ["O", 0.7082, 0.6798, 0.3591], ["Er", 0.3554, 0.9893, 0.2709], ["Er", 0.3653, 0.3714, 0.523], ["O", 0.0276, 0.6687, 0.7907], ["O", 0.4546, 0.191, 0.5633], ["O", 0.7033, 0.3428, 0.2977], ["O", 0.1953, 0.923, 0.3681], ["O", 0.0078, 0.6335, 0.5175], ["O", 0.057, 0.8983, 0.8855], ["O", 0.938, 0.3983, 0.5059], ["Er", 0.3641, 0.2796, 0.1865], ["Er", 0.8781, 0.2854, 0.3527], ["O", 0.6785, 0.4725, 0.5294], ["O", 0.7027, 0.1415, 0.9861], ["O", 0.9772, 0.9048, 0.623], ["Er", 0.1457, 0.6162, 0.6513], ["O", 0.2841, 0.6333, 0.786], ["O", 0.9487, 0.8077, 0.3198], ["Er", 0.8958, 0.8633, 0.9931], ["O", 0.1716, 0.4364, 0.7502], ["Er", 0.1217, 0.8242, 0.1966], ["Er", 0.0505, 0.3104, 0.6551], ["O", 0.4652, 0.5282, 0.4778], ["Er", 0.9341, 0.5288, 0.8814], ["O", 0.7587, 0.9734, 0.4576], ["O", 0.4722, 0.75, 0.5386], ["Si", 0.4264, 0.1039, 0.6752], ["Er", 0.8514, 0.0638, 0.5912], ["O", 0.7606, 0.2185, 0.5031], ["N", 0.952, 0.4701, 0.2379], ["Er", 0.6392, 0.0393, 0.8255], ["O", 0.2245, 0.7723, 0.5778], ["Er", 0.5867, 0.4907, 0.3397], ["O", 0.524, 0.3844, 0.0673], ["O", 0.1744, 0.3077, 0.4962], ["O", 0.239, 0.529, 0.5072], ["O", 0.2535, 0.1568, 0.2875], ["O", 0.8119, 0.6799, 0.9062], ["Er", 0.3423, 0.6632, 0.4176], ["Er", 0.1724, 0.3172, 0.9266], ["Er", 0.389, 0.5555, 0.0809], ["Er", 0.6676, 0.5702, 0.9621], ["O", 0.9887, 0.9672, 0.1303], ["Er", 0.3581, 0.0404, 0.9747], ["Si", 0.4764, 0.7986, 0.9103], ["O", 0.2429, 0.1912, 0.0451], ["N", 0.4135, 0.4416, 0.7032], ["O", 0.2379, 0.6845, 0.0747], ["Si", 0.9308, 0.3952, 0.1031], ["Er", 0.491, 0.3427, 0.8606], ["O", 0.1564, 0.6622, 0.3152], ["Er", 0.5563, 0.5919, 0.6464], ["N", 0.452, 0.1524, 0.8157]]}, "structure_after_r2scan": {"lattice_angstrom": [[11.481, 0.115, 0.092], [0.115, 10.976, -0.495], [0.092, -0.495, 11.478]], "sites_fractional": [["O", 0.9915, 0.6918, 0.0891], ["O", 0.5664, 0.939, 0.9416], ["Si", 0.3159, 0.5018, 0.7797], ["N", 0.3435, 0.4517, 0.9105], ["Er", 0.1087, 0.0116, 0.7369], ["Er", 0.8934, 0.2463, 0.8864], ["N", 0.0685, 0.1972, 0.8222], ["Er", 0.6901, 0.3314, 0.0927], ["O", 0.6897, 0.59, 0.1512], ["O", 0.7122, 0.1187, 0.2625], ["Er", 0.8655, 0.7846, 0.7388], ["O", 0.749, 0.8668, 0.1346], ["Er", 0.3721, 0.8273, 0.6904], ["O", 0.5315, 0.7372, 0.7871], ["N", 0.5199, 0.7134, 0.0204], ["Er", 0.0686, 0.4727, 0.427], ["Er", 0.0991, 0.0834, 0.079], ["Er", 0.6328, 0.0305, 0.1113], ["N", 0.8343, 0.4289, 0.0193], ["Er", 0.8576, 0.6369, 0.2107], ["O", 0.6538, 0.4694, 0.7788], ["Er", 0.7684, 0.3659, 0.6428], ["Er", 0.1161, 0.122, 0.4097], ["Er", 0.5884, 0.7612, 0.2039], ["O", 0.8182, 0.9373, 0.856], ["O", 0.2286, 0.9304, 0.1138], ["O", 0.52, 0.9651, 0.6463], ["O", 0.307, 0.0338, 0.7066], ["N", 0.7258, 0.7348, 0.6186], ["N", 0.5229, 0.9277, 0.3215], ["Er", 0.8145, 0.6266, 0.49], ["N", 0.9338, 0.1068, 0.3881], ["O", 0.943, 0.231, 0.094], ["Er", 0.0645, 0.8154, 0.479], ["N", 0.3593, 0.8682, 0.8865], ["O", 0.0582, 0.1151, 0.592], ["O", 0.401, 0.1801, 0.3522], ["O", 0.4637, 0.6314, 0.2574], ["O", 0.9161, 0.4003, 0.7693], ["N", 0.0655, 0.4229, 0.0193], ["Er", 0.2014, 0.7878, 0.9414], ["Er", 0.1381, 0.5428, 0.1617], ["Er", 0.8383, 0.9602, 0.2956], ["Er", 0.5816, 0.1169, 0.4132], ["O", 0.2942, 0.4487, 0.1916], ["O", 0.4527, 0.0984, 0.1241], ["O", 0.7872, 0.1802, 0.7335], ["Er", 0.6076, 0.8378, 0.4974], ["O", 0.6986, 0.6951, 0.362], ["Er", 0.3512, 0.9981, 0.2661], ["Er", 0.3499, 0.3461, 0.5198], ["O", 0.0358, 0.6988, 0.8213], ["O", 0.4491, 0.1785, 0.5768], ["O", 0.6854, 0.3611, 0.2741], ["O", 0.1836, 0.928, 0.3683], ["O", 0.9978, 0.6402, 0.5428], ["O", 0.0769, 0.941, 0.9208], ["O", 0.923, 0.3877, 0.519], ["Er", 0.3337, 0.258, 0.1961], ["Er", 0.8302, 0.2713, 0.3583], ["O", 0.6836, 0.4927, 0.5176], ["O", 0.7028, 0.1566, 0.9855], ["O", 0.9588, 0.907, 0.6281], ["Er", 0.1389, 0.6329, 0.6688], ["O", 0.2883, 0.6511, 0.7824], ["O", 0.9331, 0.7852, 0.3374], ["Er", 0.8996, 0.8529, 0.0025], ["O", 0.1802, 0.4429, 0.7445], ["Er", 0.1138, 0.8214, 0.211], ["Er", 0.0586, 0.3054, 0.6592], ["O", 0.4372, 0.4532, 0.4073], ["Er", 0.9599, 0.5467, 0.9091], ["O", 0.7298, 0.976, 0.4662], ["O", 0.4572, 0.7106, 0.5375], ["Si", 0.4378, 0.0918, 0.6833], ["Er", 0.8616, 0.0732, 0.5652], ["O", 0.7272, 0.226, 0.5056], ["N", 0.9628, 0.4569, 0.2469], ["Er", 0.6673, 0.0504, 0.8202], ["O", 0.1935, 0.8102, 0.6228], ["Er", 0.5966, 0.5162, 0.3427], ["O", 0.5558, 0.4252, 0.0133], ["O", 0.1608, 0.3063, 0.4856], ["O", 0.2268, 0.5302, 0.5176], ["O", 0.1882, 0.157, 0.2395], ["O", 0.8182, 0.685, 0.907], ["Er", 0.3375, 0.623, 0.4022], ["Er", 0.1941, 0.3218, 0.9138], ["Er", 0.4024, 0.5616, 0.0752], ["Er", 0.6725, 0.5822, 0.9585], ["O", 0.9818, 0.9517, 0.1548], ["Er", 0.3886, 0.0581, 0.9472], ["Si", 0.4932, 0.8065, 0.9148], ["O", 0.2573, 0.1887, 0.0205], ["N", 0.4208, 0.45, 0.6829], ["O", 0.2366, 0.6785, 0.0857], ["Si", 0.9506, 0.3822, 0.1047], ["Er", 0.5062, 0.3576, 0.8329], ["O", 0.1529, 0.6603, 0.3335], ["Er", 0.5663, 0.591, 0.6533], ["N", 0.4876, 0.1556, 0.8132]]}, "run_times": ["r²SCAN and HSE06 on the channel's crystal in our DFT code (4 atoms): 11 s on 16 vCPUs (Intel Xeon).", "melt, quench and vibrations of the glass with PET-MAD, 6 runs (101 atoms): 1,414 to 2,026 s each on 4 vCPUs (AMD EPYC).", "r²SCAN relaxation of the glass in our DFT code, 6 runs (101 atoms): 133 to 715 s each on 16 vCPUs (AMD EPYC, Intel Xeon).", "levels of the glass in our DFT code, once with HSE06 and twice with dielectric-dependent PBE0, 6 runs (101 atoms): 257 to 422 s each on 16 vCPUs (AMD EPYC, Intel Xeon).", "melt and quench of the insulator on the channel with PET-MAD, 10 runs (282 atoms): 724 to 2,826 s each on 16 vCPUs (AMD EPYC, Intel Xeon).", "r²SCAN relaxation of the stack in our DFT code, 10 runs (372 atoms): 563 to 1,812 s each on 16 vCPUs (AMD EPYC, Intel Xeon)."]}